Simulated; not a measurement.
{"formula": "FrBa2Co2F9", "space_group": "R3m", "property": "band gap", "method": {"name": "HSE06, without phonons or spin–orbit coupling, but for the values that name the coupling", "program": "dft", "known_error": "In our tests on 44 magnetic insulators of 3d metals, HSE06 missed the measured gap, mostly an edge of absorption, by 0.7 eV on average, and was usually too wide."}, "notes": ["The least direct gap is taken within one spin.", "Excitations within a partly filled d shell can absorb light far below this gap.", "That is with the moments along c, and is only an estimate, since a magnet's band edges may be other states in the two methods.", "Coordinates of k are in the reciprocal axes of the conventional cell.", "The remaining notes are on the crystal's structure and ground state.", "Nearly all the compounds of Fr from which the hull is built are copies of like elements' compounds, so a missing competing phase is likelier than usual.", "r²SCAN+U can choose the wrong magnetic order, or give one to a crystal that really has none."], "caution": "The crystal's structure or ground state is in some doubt; see the notes after the results.", "values": {"band_gap_eV": 5.14, "gap_type": "indirect", "valence_top_at": "zone-boundary point k = (0.5, 0, 0.5)", "conduction_bottom_at": "zone-boundary point k = (0, 0, 1.5)", "least_direct_gap_eV": 5.19, "least_direct_gap_at": "zone-boundary point k = (0, 0.5, 1)", "band_gap_with_spin_orbit_eV": 5.13, "sizes_of_the_largest_moments_within_atomic_spheres_μB": {"Co": 2.63}}, "structure": {"cell": {"a": 5.967, "c": 21.162}, "sites": [["Fr", "3a", 0, 0, 0], ["Ba", "3a", 0, 0, 0.2155], ["Ba", "3a", 0, 0, 0.4237], ["Co", "3a", 0, 0, 0.6092], ["Co", "3a", 0, 0, 0.8259], ["F", "9b", 0.1572, 0.8428, 0.544], ["F", "9b", 0.1611, 0.8389, 0.3187], ["F", "9b", 0.1686, 0.8314, 0.7813]], "relaxed_in": "r²SCAN+U (U = 2.3 eV on Co)", "starting_structure": "a guess, made by putting other elements into another crystal's structure, with its cell estimated from like compounds, by learned potentials and a fit to DFT's volumes"}, "ground_state": {"method": "r²SCAN+U", "program": "dft", "energy_above_hull_meV_per_atom": 24, "band_gap_eV": 4.03, "band_gap_with_spin_orbit_eV": 4.02, "magnetic_order": "ferrimagnetic", "kind_of_order_is_decided_in_this_method": false}, "notes_on_the_results": {"notes": ["Both edges belong to the spin of the positive moments.", "The gap with spin–orbit coupling is HSE06's, less the 0.01 eV that the coupling takes from the gap in r²SCAN+U on this structure.", "The remaining notes are on the crystal's structure and ground state.", "The magnetic order is undecided, since a last start reached a state below the one that is given, and no other orders were tried there. Its opposed Co moments are equal, as in an antiferromagnet, and it counts as ferrimagnetic only because no symmetry relates their sites.", "Relaxed from bonds that are long and short in turn from ion to ion, which the starting structure's symmetry forbids, the crystal reaches a state with opposed spins that lies 14.7 meV per Co below the state that is given, with a gap of about 4.0 eV. That shifts atoms by up to 0.29 Å, and the gain includes any tilts or other moves that come with it. So it would distort, and the values are the undistorted crystal's."]}, "run_times": {"this_property": ["HSE06 single point with band energies (14 atoms, 25 k-points, bands at 3 k-points, spin-polarised): 73 s on 16 vCPUs (Intel Xeon)."]}}